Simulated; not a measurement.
{"formula": "Ca3Au9Al2", "space_group": "Immm", "property": "optical response and colour of a metal", "method": {"name": "r²SCAN", "program": "dft", "known_error": "In our tests on 21 metals, its reflectance near 633 nm missed the measured one by 4 percentage points in the median, but by 19 to 28 in copper, TiN and AuAl₂, and in an earlier test by 38 in VN."}, "notes": ["The spectrum is that of independent particles, without local fields or spin–orbit coupling. The free electrons' damping isn't calculated, but taken as 0.1 eV. The transitions between bands are smeared by 0.1 eV, and their lifetimes, which would smooth peaks and dips, are left out.", "A reflectance is a flat surface's at normal incidence, and the colour is that of its mirror reflection in daylight. They and ε are means over polarisations. The film is free-standing and has that mean ε, and the sunlight is AM1.5G. The sphere is far smaller than the wavelength, and a value for a range is a mean over photon energy.", "r²SCAN puts the filled d bands of Au too high, so any transitions from them begin too low, in a true metal by some tenths of an eV.", "The lowest plasmon is taken as the first energy at which ε₁ rises through zero with an ε₂ under 2, or under 5 if that zero is sharp."], "values": {"unscreened_plasma_energy_of_free_electrons_eV": 4.93, "least_unscreened_plasma_energy_over_polarisations_eV": 4.28, "polarisation_of_plasmon_and_onset": "along a", "lowest_plasmon_eV": null, "interband_onset_eV": null, "reflectance_percent": {"450 nm": 63, "550 nm": 68, "633 nm": 68, "650 nm": 69}, "permittivity_at_633_nm": {"ε1": -12, "ε2": 15}, "interband_ε2": {"0.5 eV": 95, "0.75 eV": 66, "1 eV": 42, "1.25 eV": 28, "1.5 eV": 19, "2 eV": 14, "3 eV": 5.5, "5 eV": 5.5}, "plasmonic_quality_−ε1/ε2_at_633_nm": 0.83, "colour_CIELAB": {"L*": 86, "a*": -1, "b*": 5, "C*": 5}, "sunlight_absorbed_by_an_opaque_piece_percent": 29, "daylight_through_a_10_nm_film_percent": 32, "width_of_hyperbolic_range_eV": 0.0, "absorption_of_a_small_sphere_in_water_um2_per_um3": {"400 to 700 nm": 27, "700 to 1350 nm": 4.2}, "mean_interband_ε2_from_800_to_2500_nm": 46}, "structure": {"cell": {"a": 4.112, "b": 10.798, "c": 12.884}, "sites": [["Ca", "2a", 0, 0, 0], ["Ca", "4i", 0, 0, 0.2996], ["Au", "2d", 0.5, 0, 0.5], ["Au", "8l", 0, 0.2954, 0.1313], ["Au", "8l", 0, 0.3742, 0.3487], ["Al", "4h", 0, 0.201, 0.5]], "relaxed_in": "r²SCAN", "starting_structure": "a calculated one from the Alexandria database"}, "ground_state": {"method": "r²SCAN", "program": "dft", "energy_above_hull_meV_per_atom": 59, "magnetic_order": "none"}, "notes_on_the_results": {"notes": ["The free electrons' plasma energy is 4.93 eV (5.4 along a, 4.3 along b and 5.0 along c). The plasmon is given for light polarised along a, where the crystal conducts best. That polarisation's ε₁ first rises through zero at 4.28 eV, but with an ε₂ of 5.0 that is too damped to count as a plasmon. With such a loss a zero counts only if its width is under a fifth of its energy, and this one's width is more than that energy. That polarisation has no plasmon up to 23 eV.", "For light polarised along a, the ε₂ of the transitions between bands is already over 1 at 0.3 eV, the lowest energy that is looked at, so no onset is given.", "At 633 nm, by axis, ε is −8.2 + 15i along a, −17 + 15i along b and −12 + 14i along c. Depending on the polarisation, it reflects 62% along a, 75% along b and 68% along c, a contrast of 13 points.", "The absorption of a small sphere of it in water has no strong, clear peak between 0.5 and 5 eV, but rises to 73 μm² per μm³ by 5 eV. The sphere's plasmon needs ε₁ near −3.5 and a small ε₂.", "From 4.29 eV to 5.13 eV, ε₁ is negative for one polarisation and positive for another. But to count as hyperbolic it has to be larger in size than ε₂ in both, and no such range is 0.05 eV wide. Within that stretch it comes nearest at 4.88 eV, where ε is 0.66 + 5.3i along a, −1.3 + 6.3i along b and −0.42 + 4.9i along c."]}, "run_times": {"this_property": ["r²SCAN single point with independent-particle optics (14 atoms, 216 k-points, 108-point k-mesh for the optics, 203 bands, k·p interpolation between the k-points): 3.5 min on 4 vCPUs (Intel Xeon)."]}}